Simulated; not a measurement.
{"formula": "K2WCl2F4", "space_group": "C2/m", "property": "orbital make-up of the electronic states", "method": {"name": "r²SCAN+U (U = 3 eV on W), with Löwdin's projections of the states", "program": "our DFT code", "known_error": "In our tests on eleven compounds of Cr to Ni, VASP's U, which acts on other orbitals than our DFT code's, gave the d states 1 to 9 points more of the valence edge, in one made the lowest empty state another band's, and moved the d states' centre up by up to 0.4 eV and the anion's p down by up to 0.6 in the five where those were compared, while another choice of orbitals often changes a share by 10 to 60% of itself."}, "notes": ["Our DFT code projects the states on free atoms' orbitals, made orthogonal by Löwdin's method, and our own script averages over energy, so counts and shares are approximate.", "A shell's centre is the mean energy of the middle 80% of its filled states, over all its element's atoms, and its marks are the means around their 10% and 90% points. Its count includes its share of the bonds, so a formally empty shell has one too.", "What a shell has below the lowest energy that is counted, as in the 2s bands of N, O and F, is left out, so its count can be short.", "Energies are from the valence-band top, and states are counted down to −12 eV, or −17 for K 3p. A shell may have gaps between its marks, so its centre is a mean and needn't be a level. Weight in a distant band can pull a mark far out, and the centre too.", "The U lowers the filled states of the shell that it acts on and raises the empty ones, so these figures depend on its size.", "The shares of the highest filled and the lowest empty state are means over any states that are degenerate with them. Those within 0.3 eV can differ, since a flatter band nearby can outweigh that state.", "The rest of the states lies in shells that aren't named, such as most elements' outer s, or in no orbital, as between the atoms. Most metals' empty p shells aren't projected on, so their neighbours' counts and shares take in part of that weight.", "These states are calculated without spin–orbit coupling, which would split W 5d.", "The remaining notes are on the crystal's structure and ground state.", "The gap in r²SCAN+U may be too narrow, but a U on Mo or W can also open a gap in a crystal that is really a metal.", "The magnetic orders were compared without spin–orbit coupling, which is strong on W, and can change which is lowest.", "r²SCAN+U can choose the wrong magnetic order, or give one to a crystal that really has none."], "caution": "The crystal's structure or ground state is in some doubt; see the notes after the results.", "structure": {"cell": {"a": 11.896, "b": 5.975, "c": 5.042, "beta": 93.68}, "sites": [["K", "4i", 0.362, 0, 0.3477], ["W", "2a", 0, 0, 0], ["Cl", "4i", 0.1869, 0, 0.8222], ["F", "8j", 0.0493, 0.2371, 0.2472]], "relaxed_in": "r²SCAN+U (U = 3 eV on W)", "starting_structure": "a calculated one from the Alexandria database"}, "values": {"filled_shells": {"K 3p": {"electrons_per_atom": 6.0, "centre_eV": -12.49, "lower_mark_eV": -12.6, "upper_mark_eV": -12.4}, "W 5d": {"electrons_per_atom": 3.4, "centre_eV": -3.72, "lower_mark_eV": -6.3, "upper_mark_eV": -0.1}, "Cl 3p": {"electrons_per_atom": 5.6, "centre_eV": -2.67, "lower_mark_eV": -4.4, "upper_mark_eV": -1.9}, "F 2p": {"electrons_per_atom": 5.6, "centre_eV": -4.69, "lower_mark_eV": -6.3, "upper_mark_eV": -3.3}}, "shares_within_0.3_eV_of_the_valence_band_top_percent": {"W 5d": 56, "Cl 3p": 21, "F 2p": 20, "the rest": 3}, "shares_within_0.3_eV_of_the_conduction_band_bottom_percent": {"W 5d": 77, "F 2p": 20, "the rest": 4}, "shares_of_the_highest_filled_state_percent": {"W 5d": 55, "F 2p": 22, "Cl 3p": 21, "the rest": 2}, "shares_of_the_lowest_empty_state_percent": {"W 5d": 75, "F 2p": 19, "the rest": 5}}, "ground_state": {"method": "r²SCAN+U", "program": "our DFT code", "energy_above_hull_meV_per_atom": 0, "magnetic_order": "antiferromagnetic", "kind_of_order_is_decided_in_this_method": false}, "notes_on_the_results": {"notes": ["The highest energy at which K 3p holds most of the states is −12.34 eV, and the next band begins 5.65 eV above that.", "The remaining notes are on the crystal's structure and ground state.", "The lowest calculated mixture of competing phases rests on the fitted energy of W, with which that metal's compounds are usually off by 0.1 eV for each of its atoms, and seldom by over 0.3. Alloys and other metal-rich compounds of W are left out in r²SCAN+U, and one of them might lower the mixture.", "The magnetic order is undecided, since the lowest states are too close to rank with confidence.", "The gap depends on the order: in r²SCAN+U and on the same k-points, another state, with a net moment of 2.0 μB per formula unit, has a gap that is 0.14 eV narrower.", "The electrons with a U may settle in several states, and this is the lowest that a search found in this cell."]}, "run_times": {"this_property": ["Our DFT code, r²SCAN+U single point with density of states (18 atoms, 75 k-points, 550-point k-mesh for the density of states, spin-polarised): 98 s on 16 vCPUs (Intel Xeon)."]}}